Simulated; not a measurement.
{"formula": "Ti4InGaN2", "space_group": "P-6m2", "property": "orbital make-up of the electronic states", "method": {"name": "r²SCAN, with Löwdin's projections of the states", "program": "our DFT code", "known_error": "In our tests on 61 crystals, our DFT code and VASP agreed within 0.05 eV on a centre and 1 point on a share nine times in ten, but another choice of orbitals often changes a share by 10 to 60% of itself, and typically moves a centre by 0.1 eV, or by 0.3 for an early metal's d and 0.7 for a metal's p."}, "notes": ["Our DFT code projects the states on free atoms' orbitals, made orthogonal by Löwdin's method, and our own script averages over energy, so counts and shares are approximate.", "A shell's centre is the mean energy of the middle 80% of its filled states, over all its element's atoms, and its marks are the means around their 10% and 90% points. Its count includes its share of the bonds, so a formally empty shell has one too.", "What a shell has below the lowest energy that is counted, as in the 2s bands of N, O and F, is left out, so its count can be short.", "Energies are from the Fermi level, and states are counted down to −12 eV, or −17 for In 5s and Ga 4s. A shell may have gaps between its marks, so its centre is a mean and needn't be a level. Weight in a distant band can pull a mark far out, and the centre too.", "Densities of states are of both spins, and are converged to about 5%, except beside narrow peaks and in dips. Those at the Fermi level are averaged over about 0.1 eV, so beside a steep edge they take in its tail.", "The rest of the states lies in shells that aren't named, such as most elements' outer s, or in no orbital, as between the atoms. Most metals' empty p shells aren't projected on, so their neighbours' counts and shares take in part of that weight.", "These states are calculated without spin–orbit coupling, which would split In 5p."], "structure": {"cell": {"a": 3.033, "c": 13.642}, "sites": [["Ti", "2g", 0, 0, 0.3426], ["Ti", "2h", "1/3", "2/3", 0.176], ["In", "1a", 0, 0, 0], ["Ga", "1d", "1/3", "2/3", 0.5], ["N", "2i", "2/3", "1/3", 0.2587]], "relaxed_in": "r²SCAN", "starting_structure": "a calculated one from the Open Quantum Materials Database"}, "values": {"filled_shells": {"Ti 3d": {"electrons_per_atom": 2.7, "centre_eV": -2.57, "lower_mark_eV": -6.1, "upper_mark_eV": -0.4}, "In 5s": {"electrons_per_atom": 1.1, "centre_eV": -6.05, "lower_mark_eV": -9.5, "upper_mark_eV": -2.2}, "In 5p": {"electrons_per_atom": 2.3, "centre_eV": -3.42, "lower_mark_eV": -7.7, "upper_mark_eV": -1.3}, "Ga 4s": {"electrons_per_atom": 1.2, "centre_eV": -6.37, "lower_mark_eV": -9.2, "upper_mark_eV": -3.2}, "Ga 4p": {"electrons_per_atom": 2.3, "centre_eV": -2.96, "lower_mark_eV": -7.4, "upper_mark_eV": -1.2}, "N 2p": {"electrons_per_atom": 4.1, "centre_eV": -5.65, "lower_mark_eV": -6.8, "upper_mark_eV": -4.8}}, "states_at_the_fermi_level_per_eV_per_atom": 0.45, "mean_states_per_eV_per_atom_in_ranges_from_the_fermi_level": {"−1.5 to 0 eV": 0.42, "−0.3 to 0 eV": 0.45, "0 to 0.3 eV": 0.45, "0 to 1.5 eV": 0.69}, "shares_at_the_fermi_level_percent": {"Ti 3d": 87, "Ga 4p": 5, "In 5p": 3, "N 2p": 2, "the rest": 4}, "states_at_the_fermi_level_per_eV_per_atom_of_its_element": {"Ti 3d": 0.78, "In 5s": 0.007, "In 5p": 0.091, "Ga 4s": 0.01, "Ga 4p": 0.16, "N 2p": 0.033}}, "ground_state": {"method": "r²SCAN", "program": "our DFT code", "energy_above_hull_meV_per_atom": 4, "magnetic_order": "none"}, "notes_on_the_results": {"notes": ["Within 1.5 eV of the Fermi level the density of states, per eV and atom and averaged over about 0.1 eV, is highest (1.02) at +1.20 eV. Within 1.5 eV of the Fermi level it is lowest (0.27) at −0.65 eV."]}, "run_times": {"this_property": ["Our DFT code, r²SCAN single point with density of states (8 atoms, 507 k-points, 3,125-point k-mesh for the density of states): 41 s on 4 vCPUs (AMD EPYC)."]}}